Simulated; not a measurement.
{"formula": "Sc4CoIr2", "space_group": "R-3m", "property": "Mössbauer parameters", "of": {"nucleus": "193Ir"}, "method": {"name": "r²SCAN", "program": "dft", "known_error": "These runs use the DFT code's usual PAW data, as the ground state did."}, "notes": ["The hyperfine field rests on the calculated magnetic order, leaves out its orbital and dipolar parts, which can be as large, and isn't given as a value. It has hardly been tested at this nucleus, and may be several times off.", "Spin–orbit coupling is left out, which can move the gradients at and beside Ir. In our tests it moved some heavy elements' by next to nothing, and Bi's in Bi₂Se₃ by over half.", "The gradients are those of the magnetic state, whose order, uneven filling of the orbitals or slight distortion can give a site a gradient or an asymmetry that the structure's symmetry forbids.", "The remaining notes are on the crystal's structure and ground state.", "r²SCAN puts the magnetic metals Cr, Fe and Co too low in energy beside many of their compounds, so one that has been made can seem unstable, most of all where that element is among its competing phases.", "r²SCAN can give a metal moments that are too large, or that the real one lacks, and can choose the wrong order."], "caution": "The crystal's structure or ground state is in some doubt; see the notes after the results.", "structure": {"cell": {"a": 4.502, "c": 21.918}, "sites": [["Sc", "6c", 0, 0, 0.126], ["Sc", "6c", 0, 0, 0.3768], ["Co", "3a", 0, 0, 0], ["Ir", "6c", 0, 0, 0.252]], "relaxed_in": "r²SCAN", "starting_structure": "a calculated one from the Alexandria database"}, "values": {"sites": {"Ir": {"isomer_shift_mm_per_s": 2.59, "quadrupole_splitting_mm_per_s": 0.12, "Vzz_1e21_V_per_m2": 0.75, "asymmetry": 0.57, "Vzz_axis": "at 58° to its shortest bond (to Sc)", "contact_hyperfine_field_T": null}}}, "ground_state": {"method": "r²SCAN", "program": "dft", "energy_above_hull_meV_per_atom": 50, "magnetic_order": "antiferromagnetic"}, "notes_on_the_results": {"notes": ["The parameters are for atoms at rest. Velocities are for the γ ray of 73 keV. The splitting has the sign of eQVzz, for the ground level's tabulated quadrupole moment Q of +751 mb (Stone, IAEA, INDC(NDS)-0833, 2021).", "At Ir, a coarser mesh of k-points changes the quadrupole splitting by 0.02 mm/s.", "At Ir the calculation gives a contact hyperfine field of size 25.2 T.", "By Löwdin's projections in the DFT code, Ir's d orbitals hold 8.21 electrons, and dxy + dx²−y² − (dxz + dyz)/2 − dz² is 0.00, with z along the axis of Vzz. These counts move charge from anions to cations, so they compare only between sites with like neighbours, and to about 0.03 electron. A positive imbalance makes Vzz more positive, but uneven p orbitals, which aren't counted, often outweigh it.", "The isomer shift is against Ir metal, from the density at the nucleus by a straight line that is fitted to the measured shifts of 7 sites. So few sites make the known error itself unsure, and five of them are complex ions, which we calculated in salts of our own choice.", "The remaining notes are on the crystal's structure and ground state.", "In its magnetic order, a distortion strains the crystal by up to 0.5%, which is averaged out in the structure that is given.", "Spin–orbit coupling takes the ground state's density of states at the Fermi level from 0.56 to 0.67 per eV per atom."]}, "run_times": {"this_property": ["r²SCAN single point with electric field gradients (14 atoms, 686 k-points, spin-polarised): 2.2 min on 16 vCPUs (Intel Xeon).", "r²SCAN single point with electric field gradients on a coarser k-mesh as a check (14 atoms, 336 k-points, spin-polarised): 38 s on 16 vCPUs (Intel Xeon).", "r²SCAN single point, 2 runs (14 atoms, 432 k-points, spin-polarised): 83 to 89 s each on 16 vCPUs (AMD EPYC).", "Together these used 91 vCPU-minutes."]}}